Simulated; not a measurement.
{"formula": "Cs3RbZn2F9", "space_group": "P-3m1", "property": "magnetic ordering temperature, exchange couplings and magnons", "method": {"name": "r²SCAN linear response, with a classical Monte Carlo", "program": "The DFT code and UppASD 6.0.2", "known_error": "Our tests had too few crystals with such spins to give its error, but a weak ferromagnet's temperature can be over ten times too high."}, "notes": ["These values belong to the calculated collinear order, which may well not be the real one, and another order would have others.", "The spins are turned slightly, with all the electrons free to relax, and the energy is mapped on E = −Σ J e·e over pairs of unit vectors, so a positive J favours parallel spins.", "The response is on a k-mesh of 448 points, with 162 empty bands and a smearing of 0.1 eV.", "The Curie–Weiss temperature is much rougher than an ordering temperature, and can have the wrong sign where couplings compete.", "An element's sites are numbered as they come in the structure.", "The remaining notes are on the crystal's structure and ground state.", "Without a U, r²SCAN can turn an insulating oxide or halide with moments into a metal.", "r²SCAN can give a metal moments that are too large, or that the real one lacks, and can choose the wrong order."], "caution": "Some of these results are doubtful; see the notes after them.", "values": {"curie_temperature_K": null}, "structure": {"cell": {"a": 6.213, "c": 7.902}, "sites": [["Cs", "1a", 0, 0, 0], ["Cs", "2d", "1/3", "2/3", 0.3331], ["Rb", "1b", 0, 0, 0.5], ["Zn", "2d", "1/3", "2/3", 0.8577], ["F", "3e", 0.5, 0, 0], ["F", "6i", 0.187, 0.813, 0.7151]], "relaxed_in": "r²SCAN", "starting_structure": "a calculated one from the Alexandria database"}, "ground_state": {"method": "r²SCAN", "program": "dft", "energy_above_hull_meV_per_atom": 27, "magnetic_order": "ferromagnetic", "kind_of_order_is_decided_in_this_method": false}, "notes_on_the_results": {"notes": ["None of the figures below is given as a value, since its spins lie on molecules or small clusters, whose atoms turn together, and the model takes each atom for a spin of its own.", "An oxide or a halide without a gap is often a false metal, whose couplings can be far from the real crystal's.", "In this calculation it is a metal. Its spins are Zn 0.26, F1 0.05 and F2 0.05 μB, with what they induce around them.", "The chief couplings in meV, each with the first atom's number of such neighbours: Zn–F2 +17.4 (3 at 1.94 Å), +1.9 (3 at 6.17 Å); Zn–F1 +13.3 (3 at 2.12 Å); F2–F2 −0.21 (2 at 2.73 Å), 0.00 (2 at 3.49 Å), +0.8 (1 at 5.27 Å); F1–F2 −0.17 (4 at 2.82 Å), +4.3 (2 at 4.05 Å); F1–F1 −0.23 (4 at 3.11 Å); Zn–Zn +7.1 (3 at 4.23 Å).", "All of one atom's couplings add up to: Zn +118, F1 +33.1, F2 +24.4 meV. The model fades them out between 7 and 14 Å, and each sum is of the faded ones, though the chief couplings are given whole.", "In the model this order is stable against every small turn, so no spiral, canting or other order lies lower.", "In a classical Monte Carlo (UppASD) it orders at 97 K, against 232 K in mean field. Moments this small change their size as they turn, which the model leaves out, so the temperatures may be wrong by a factor of two or more. The Curie–Weiss temperature is +202 K.", "Magnons, by UppASD's linear spin-wave theory without anisotropy: their band is 1640 meV wide, and the stiffness D of ħω = Dq² is 669 meV Å², the geometric mean of three principal values that run from 430 to 830. That is an exchange stiffness A of 1.0 pJ/m. The higher magnons would be broadened by the electrons' spin flips. The model holds these small moments at a fixed size, so its magnons may be far off.", "The remaining notes are on the crystal's structure and ground state.", "The magnetic order is undecided, since a rougher run with opposed spins, which are slight within the atomic spheres, ended near or below parallel spins and wasn't followed up.", "The ground state's Fermi level lies about 0.2 eV below a gap of about 5.7 eV, with 1 hole between them for every 15 atoms."]}, "run_times": {"this_property": ["r²SCAN single point (15 atoms, 72 k-points, spin-polarised, light settings): 7 s on 4 vCPUs (AMD EPYC).", "r²SCAN single point with exchange couplings (15 atoms, 448 k-points, spin-polarised): 46 min on 16 vCPUs (Intel Xeon).", "UppASD, classical Heisenberg Monte Carlo temperature scan with the model's ground state and spin waves (11 spins and 2,627 couplings per cell, supercells of some thousands of spins): 17 s on 16 vCPUs (Intel Xeon).", "Together these used 12 vCPU-hours."]}}